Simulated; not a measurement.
{"formula": "Ba8RhPd5", "space_group": "I-4", "property": "vacancy", "of": {"defect": "Pd vacancy", "site": ["Pd", "8g", 0.1222, 0.2473, 0.624], "charge": 0}, "method": {"name": "r²SCAN supercell, relaxed in a fixed cell", "program": "dft", "known_error": "In 25 pure metals the vacancy's energy was 0.3 eV from the measured one on average and up to 1.1 eV off; no alloy or metallic compound was checked, and of magnetic compounds only two oxides, whose O vacancies were 0.3 and 0.9 eV too high."}, "notes": ["It is in a supercell of 56 atoms that repeats every 13.7 Å.", "In the compound the chemical potential of Pd is at most its element's, and wherever it is lower, the vacancy costs less by as much.", "An element's sites are numbered in the order in which the structure lists them."], "values": {"formation_energy_with_its_atom_put_in_its_element_eV": 0.88, "the_same_with_no_atom_moved_eV": 1.01, "element_as": "fcc Pd (space group Fm-3m, ferromagnetic in r²SCAN, unlike the real metal; the moments lower that metal by about 10 meV per Pd atom)", "change_of_net_moment_muB": 0.0}, "structure": {"cell": {"a": 9.717, "c": 9.823}, "sites": [["Ba", "8g", 0.0588, 0.3047, 0.9391], ["Ba", "8g", 0.0637, 0.1855, 0.3097], ["Rh", "2a", 0, 0, 0], ["Pd", "2c", 0, 0.5, 0.25], ["Pd", "8g", 0.1222, 0.2473, 0.624]], "relaxed_in": "r²SCAN", "starting_structure": "a calculated one from the Alexandria database"}, "ground_state": {"method": "r²SCAN", "program": "dft", "energy_above_hull_meV_per_atom": 33, "magnetic_order": "none"}, "notes_on_the_results": {"notes": ["Of the sites that DFT relaxed, the cheapest is Pd2.", "Relaxing moves the nearest atoms: 8 Ba by between 0.01 Å inwards and 0.13 Å outwards.", "A learned potential (PET-OMat) gave DFT its first guesses, and found no other low minimum by pushing the atoms around this vacancy. Also relaxed: Pd1, 0.04 eV higher (its largest move is Ba's 0.12 Å)."]}, "run_times": {"this_property": ["The learned potential PET-OMat, relaxations of a supercell with a vacancy (55 atoms, 2 defect positions): 37 s on 16 vCPUs (AMD EPYC).", "r²SCAN relaxation in a fixed cell, 3 runs (2×2×2 k-mesh): from 25 s (55 atoms, 3 steps) to 69 s (56 atoms, 4 steps) on 16 vCPUs, summing to 2.5 min.", "r²SCAN single point, 9 runs: from 16 s (55 atoms, 2×2×2 k-mesh) to 5.6 min (55 atoms, 2×2×2 k-mesh, spin-polarised) on 16 vCPUs, summing to 17 min.", "r²SCAN single point (14 atoms, 32 k-points): 10 s on 4 vCPUs (AMD EPYC).", "Together these used 5.4 vCPU-hours.", "Its runs, timed or not, include those on the perfect crystal, but not any shared ones behind its element's energy."]}}